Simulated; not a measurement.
{"formula": "La21Mn8C12Bi7", "space_group": "Fm-3m", "property": "vacancy", "of": {"defect": "La vacancy", "site": ["La", "4a", 0, 0, 0], "charge": 0}, "method": {"name": "r²SCAN supercell, relaxed in a fixed cell", "program": "dft", "known_error": "In 25 pure metals the vacancy's energy was 0.3 eV from the measured one on average and up to 1.1 eV off; no alloy or metallic compound was checked, and of magnetic compounds only two oxides, whose O vacancies were 0.3 and 0.9 eV too high."}, "notes": ["It is in an antiferromagnetic supercell of 48 atoms that repeats every 11.8 Å.", "In the compound the chemical potential of La is at most its element's, and wherever it is lower, the vacancy costs less by as much.", "An element's sites are numbered in the order in which the structure lists them.", "The values leave out spin–orbit coupling.", "The remaining notes are on the crystal's structure and ground state.", "r²SCAN can give a metal moments that are too large, or that the real one lacks, and can choose the wrong order."], "caution": "The crystal's structure or ground state is in some doubt; see the notes after the results.", "values": {"formation_energy_with_its_atom_put_in_its_element_eV": 1.02, "the_same_with_no_atom_moved_eV": 1.46, "element_as": "double hcp La (space group P6_3/mmc)", "change_of_net_moment_muB": 0.0}, "structure": {"cell": {"a": 16.755}, "sites": [["La", "4a", 0, 0, 0], ["La", "32f", 0.1383, 0.1383, 0.1383], ["La", "48i", 0.5, 0.1713, 0.1713], ["Mn", "32f", 0.306, 0.306, 0.306], ["C", "48g", 0.1046, 0.25, 0.25], ["Bi", "4b", 0.5, 0.5, 0.5], ["Bi", "24e", 0.2066, 0, 0]], "relaxed_in": "r²SCAN", "starting_structure": "a measured one from the Crystallography Open Database"}, "ground_state": {"method": "r²SCAN", "program": "dft", "energy_above_hull_meV_per_atom": 0, "magnetic_order": "antiferromagnetic"}, "notes_on_the_results": {"notes": ["Of the sites that DFT relaxed, the cheapest is La1.", "Relaxing moves the nearest atoms: 6 Bi by 0.12 Å outwards; 8 La by 0.08 Å inwards on average.", "A learned potential (PET-OMat) gave DFT its first guess, and found no other low minimum by pushing the atoms around this vacancy. Further sites were relaxed only with that potential, which puts La3, another La3, La2 and another La2 higher, though it can misrank them.", "The remaining notes are on the crystal's structure and ground state.", "In its magnetic order, a distortion shifts atoms by up to 0.09 Å, which is averaged out in the structure that is given."]}, "run_times": {"this_property": ["The learned potential PET-OMat, relaxations of a supercell with a vacancy (47 atoms, 5 defect positions): 23 s on 16 vCPUs (Intel Xeon).", "r²SCAN relaxation in a fixed cell, 2 runs (16 k-points, spin-polarised): 89 s (48 atoms, 6 steps) and 2.0 min (47 atoms, 8 steps) on 16 vCPUs (AMD EPYC).", "r²SCAN single point, 5 runs (spin-polarised): from 44 s (48 atoms, 16 k-points) to 5.6 min (47 atoms, 5×5×5 k-mesh) on 16 vCPUs (AMD EPYC), summing to 14 min.", "Together these used 4.8 vCPU-hours.", "Its runs, timed or not, include those on the perfect crystal, but not any shared ones behind its element's energy."]}}